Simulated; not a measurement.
{"material": "P6₃/mmc C(0001) on I4₁/amd Mo₂N(001)", "family": "joints between two conductors", "design": {"substrate": "Mo2N", "film": "C P6_3/mmc", "fit": 1}, "method": "One abrupt interface between two stoichiometric slabs in vacuum, at 0 K, with the film strained to the substrate. Indices are on the axes of each space group's standard setting. Each crystal was relaxed beforehand in r²SCAN+rVV10 in VASP. The learned potential PET-MAD ranked its faces and endings, and with D3 chose the arrangement, and but for magnetic metals and some other magnets set the film's thinning and inner displacements and each slab's far face, which DFT holds as they are. r²SCAN+rVV10 in our DFT code (PAW, 480 eV, dipole correction) relaxed up to 6 Å on each side of the interface, and the same atoms of each slab alone, for up to three pairs of endings. The values are those of the pair with the highest work of separation less the cost of its two cuts, which is the potential's less what the bare slabs gain in DFT.", "check_against_measurements": {"summary": "The works were compared with published values for 30 pairs. The 6 pairs of solid elements, whose values rest on estimated surface energies, were 0.27 J/m² off (root mean square), but the 24 of a metal on a carbide, nitride or boride, mostly measured as liquid drops and then raised by 28% (the median by which the solid metals' calculated surface energies exceed their liquids' measured surface tensions), were 1.3 J/m² too high on average, and their differences hardly beat predicting none (1.15 against 1.26 J/m²). The work functions of 41 faces, nearly all of elements, were 0.31 eV off, and 0.11 eV too low on average. Works between other compounds, and the distance, are unchecked. About a fifth of the library was added after this comparison: most of its magnets, ordered alloys and semimetals, every crystal of over 24 atoms, and those with Pr, Nd or a noble gas.", "properties": {"work of separation": {"bar": "missed, with an error in a change of 1.18 J/m², against a bar of 0.45 and 1.44 for predicting no change", "least_change_taken_as_resolved": "1.45 J/m²"}, "contact potential": {"bar": "missed, with an error in a change of 0.41 eV, against a bar of 0.30 and 0.82 for predicting no change", "least_change_taken_as_resolved": "0.45 eV"}}}, "warnings": ["Nothing tests how far the two crystals would react in time, or whether this interface could be grown. Other faces, endings or oxygen contents can give very different values."], "caution": "Some of these results are doubtful; see the notes after them.", "substrate": {"formula": "Mo2N", "space_group": "I4_1/amd", "lattice_lengths_A": [4.255, 4.255, 7.913], "face": "(001)", "cells_in_the_ending": 1, "outer_planes_before_relaxing": "Mo₂N, Mo₂N at 2.1 Å", "on_the_relaxed_bare_face": "each element's outermost atom lies at a depth of 0.0 Å for N and 0.3 Å for Mo", "bare_work_function_eV": 3.77}, "film": {"formula": "C", "space_group": "P6_3/mmc", "lattice_lengths_A": [2.456, 2.456, 6.64], "face": "(0001)", "cells_in_the_ending": 1, "outer_planes_before_relaxing": "C₂, C₂ at 3.3 Å", "note": "The lattice lengths are the unstrained crystal's, and the bare levels the strained film's.", "bare_work_function_eV": 4.26}, "fit": "14 cells of C(0001) on 4 of Mo₂N(001), with [1-100] along [100], in 72.4 Å² and 184 atoms; the film is strained by +0.0% and −1.0% in the plane and +0.2% along its normal", "values": {"work_of_separation_J_per_m2": 0.64, "shortest_distance_across_A": 2.7, "contact_potential_eV": 0.5}, "standard_errors": {"contact_potential_eV": 0.17}, "definitions": {"work_of_separation_J_per_m2": "The energy to part the interface into two relaxed slabs, with the film still strained.", "shortest_distance_across_A": "The shortest distance between an atom of the substrate and one of the film.", "contact_potential_eV": "The film's work function less the substrate's, on the bare faces that join.", "standard_errors": "Rough allowances for tied endings, a field in a slab, charge in r²SCAN's bands or a semimetal's gap on the k-mesh. They aren't statistical, and leave out the method's own error."}, "search": ["the learned potential PET-MAD, with D3's dispersion, relaxed 32 placings, and has a work of separation of 0.54 J/m² for this one", "Mo₂N ends, before relaxing and in one cell of its face, in Mo₂N, Mo₂N at 2.1 Å", "C ends, before relaxing and in one cell of its face, in C₂, C₂ at 3.3 Å"], "other_endings": [], "bonding": "shortest distance across 2.70 Å (C–N, the film's atom first); contacts within 1.17 times their covalent radii and 0.7 Å of both atoms' shortest: none", "structure": {"cell_A": [[4.255, 0.0, 0.0], [0.0, 17.021, 0.0], [0.0, 0.0, 38.4]], "symbols": "Mo N Mo Mo N Mo Mo N Mo Mo N Mo Mo N Mo Mo N Mo Mo N Mo Mo N Mo Mo N Mo Mo N Mo Mo N Mo Mo N Mo Mo N Mo Mo N Mo Mo N Mo Mo N Mo Mo N Mo Mo N Mo Mo N Mo Mo N Mo Mo N Mo Mo N Mo Mo N Mo Mo N Mo C C C C C C C C C C C C C C C C C C C C C C C C C C C C C C C C C C C C C C C C C C C C C C C C C C C C C C C C C C C C C C C C C C C C C C C C C C C C C C C C C C C C C C C C C C C C C C C C C C C C C C C C C C C C C C C C", "substrate_atoms": 72, "positions_from_the_learned_potential_A": [[2.1, 2.26, 7.98], [4.23, 2.05, 7.69], [4.24, 4.22, 8.03], [2.1, 0.01, 9.74], [2.09, 2.11, 9.98], [4.23, 2.08, 9.85], [4.22, 0.02, 11.78], [2.08, 0.0, 11.86], [2.14, 2.13, 12.05], [4.25, 2.13, 13.66], [0.11, 0.0, 13.88], [2.21, 4.26, 13.91], [2.21, 2.12, 15.85], [0.1, 2.12, 15.71], [0.0, 4.26, 16.02], [2.23, 17.01, 17.69], [2.04, 2.1, 17.89], [4.17, 2.15, 17.77], [2.1, 6.51, 7.98], [4.23, 6.31, 7.69], [4.24, 8.48, 8.03], [2.1, 4.26, 9.74], [2.09, 6.36, 9.98], [4.23, 6.33, 9.85], [4.22, 4.28, 11.78], [2.08, 4.26, 11.86], [2.14, 6.39, 12.05], [4.24, 6.39, 13.67], [0.11, 4.26, 13.88], [2.2, 8.51, 13.91], [2.19, 6.37, 15.86], [0.08, 6.37, 15.72], [0.04, 8.51, 16.03], [2.23, 4.23, 17.69], [2.11, 6.35, 17.9], [4.23, 6.44, 17.78], [2.1, 10.77, 7.98], [4.23, 10.56, 7.69], [4.24, 12.73, 8.03], [2.1, 8.52, 9.74], [2.09, 10.62, 9.98], [4.23, 10.59, 9.85], [4.22, 8.53, 11.78], [2.08, 8.51, 11.86], [2.14, 10.64, 12.05], [4.24, 10.64, 13.66], [0.08, 8.51, 13.89], [2.2, 12.77, 13.91], [2.17, 10.62, 15.86], [0.05, 10.63, 15.71], [0.04, 12.77, 16.02], [2.15, 8.5, 17.68], [2.18, 10.6, 17.89], [0.05, 10.73, 17.76], [2.1, 15.02, 7.98], [4.23, 14.82, 7.69], [4.24, 16.99, 8.03], [2.1, 12.77, 9.74], [2.09, 14.87, 9.98], [4.23, 14.85, 9.85], [4.22, 12.79, 11.78], [2.08, 12.77, 11.86], [2.14, 14.9, 12.05], [4.24, 14.9, 13.66], [0.09, 12.77, 13.88], [2.21, 17.02, 13.91], [2.2, 14.88, 15.86], [0.08, 14.89, 15.72], [0.0, 0.0, 16.01], [2.15, 12.75, 17.69], [2.1, 14.87, 17.89], [4.23, 14.94, 17.78], [1.75, 3.39, 30.71], [3.16, 3.39, 30.71], [1.79, 3.4, 27.21], [2.5, 4.62, 27.21], [1.75, 3.4, 23.74], [3.16, 3.4, 23.74], [1.78, 3.39, 20.41], [2.5, 4.61, 20.36], [1.75, 5.82, 30.71], [3.16, 5.82, 30.71], [1.79, 5.83, 27.21], [2.5, 7.05, 27.21], [1.75, 5.83, 23.74], [3.16, 5.84, 23.75], [1.79, 5.83, 20.43], [2.49, 7.03, 20.43], [3.88, 4.61, 30.71], [1.04, 4.61, 30.71], [3.92, 4.62, 27.21], [0.37, 5.83, 27.21], [3.88, 4.62, 23.75], [1.04, 4.62, 23.75], [3.92, 4.61, 20.34], [0.38, 5.82, 20.34], [1.75, 8.25, 30.71], [3.16, 8.25, 30.71], [1.79, 8.26, 27.21], [2.5, 9.48, 27.21], [1.75, 8.27, 23.74], [3.16, 8.27, 23.74], [1.78, 8.25, 20.38], [2.5, 9.48, 20.44], [3.88, 7.04, 30.71], [1.04, 7.04, 30.71], [3.92, 7.05, 27.21], [0.37, 8.26, 27.21], [3.87, 7.05, 23.74], [1.04, 7.05, 23.74], [3.91, 7.04, 20.34], [0.36, 8.25, 20.36], [1.75, 10.69, 30.71], [3.16, 10.69, 30.71], [1.79, 10.69, 27.21], [2.5, 11.91, 27.21], [1.74, 10.7, 23.73], [3.16, 10.7, 23.73], [1.8, 10.69, 20.46], [2.5, 11.9, 20.39], [3.88, 9.47, 30.71], [1.04, 9.47, 30.71], [3.92, 9.48, 27.21], [0.37, 10.69, 27.21], [3.87, 9.48, 23.73], [1.03, 9.48, 23.74], [3.92, 9.47, 20.4], [0.38, 10.69, 20.38], [1.75, 13.12, 30.71], [3.16, 13.12, 30.71], [1.79, 13.13, 27.21], [2.5, 14.34, 27.21], [1.75, 13.13, 23.72], [3.16, 13.13, 23.72], [1.78, 13.12, 20.34], [2.49, 14.34, 20.41], [3.88, 11.9, 30.71], [1.04, 11.9, 30.71], [3.92, 11.91, 27.21], [0.37, 13.13, 27.21], [3.87, 11.92, 23.73], [1.03, 11.92, 23.73], [3.92, 11.9, 20.33], [0.37, 13.12, 20.31], [1.75, 15.55, 30.71], [3.16, 15.55, 30.71], [1.79, 15.56, 27.21], [2.5, 16.77, 27.21], [1.75, 15.56, 23.73], [3.16, 15.56, 23.73], [1.8, 15.54, 20.41], [2.5, 16.77, 20.35], [3.88, 14.33, 30.71], [1.04, 14.33, 30.71], [3.92, 14.34, 27.21], [0.37, 15.56, 27.21], [3.87, 14.35, 23.72], [1.04, 14.35, 23.72], [3.91, 14.33, 20.32], [0.38, 15.55, 20.32], [1.75, 0.96, 30.71], [3.16, 0.96, 30.71], [1.79, 0.97, 27.21], [2.5, 2.18, 27.21], [1.75, 0.97, 23.74], [3.16, 0.97, 23.74], [1.79, 0.96, 20.42], [2.49, 2.17, 20.46], [3.88, 16.76, 30.71], [1.04, 16.76, 30.71], [3.92, 16.77, 27.21], [0.37, 0.97, 27.21], [3.88, 16.78, 23.74], [1.04, 16.78, 23.74], [3.92, 16.77, 20.34], [0.37, 0.96, 20.37], [3.88, 2.17, 30.71], [1.04, 2.18, 30.71], [3.92, 2.18, 27.21], [0.37, 3.4, 27.21], [3.88, 2.19, 23.74], [1.04, 2.19, 23.75], [3.9, 2.18, 20.39], [0.37, 3.39, 20.37]], "relaxed_positions_A": [[2.1, 2.26, 7.98], [4.23, 2.05, 7.69], [4.24, 4.22, 8.03], [2.1, 0.01, 9.74], [2.09, 2.11, 9.98], [4.23, 2.08, 9.85], [4.22, 0.02, 11.78], [2.08, 0.0, 11.86], [2.14, 2.13, 12.05], [4.26, 2.13, 13.67], [0.02, 0.01, 13.9], [2.15, 4.26, 13.93], [2.15, 2.13, 15.84], [0.03, 2.13, 15.74], [0.03, 4.26, 16.04], [2.19, 17.02, 17.67], [2.12, 2.13, 17.91], [4.27, 2.13, 17.78], [2.1, 6.51, 7.98], [4.23, 6.31, 7.69], [4.24, 8.48, 8.03], [2.1, 4.26, 9.74], [2.09, 6.36, 9.98], [4.23, 6.33, 9.85], [4.22, 4.28, 11.78], [2.08, 4.26, 11.86], [2.14, 6.39, 12.05], [4.26, 6.39, 13.67], [0.02, 4.26, 13.9], [2.14, 8.51, 13.93], [2.14, 6.39, 15.83], [0.01, 6.39, 15.74], [0.02, 8.52, 16.04], [2.18, 4.26, 17.67], [2.17, 6.39, 17.9], [4.29, 6.39, 17.79], [2.1, 10.77, 7.98], [4.23, 10.56, 7.69], [4.24, 12.73, 8.03], [2.1, 8.52, 9.74], [2.09, 10.62, 9.98], [4.23, 10.59, 9.85], [4.22, 8.53, 11.78], [2.08, 8.51, 11.86], [2.14, 10.64, 12.05], [4.26, 10.64, 13.67], [0.01, 8.51, 13.9], [2.14, 12.77, 13.93], [2.12, 10.64, 15.84], [-0.02, 10.64, 15.74], [0.03, 12.77, 16.04], [2.13, 8.51, 17.67], [2.21, 10.64, 17.9], [0.07, 10.65, 17.78], [2.1, 15.02, 7.98], [4.23, 14.82, 7.69], [4.24, 16.99, 8.03], [2.1, 12.77, 9.74], [2.09, 14.87, 9.98], [4.23, 14.85, 9.85], [4.22, 12.79, 11.78], [2.08, 12.77, 11.86], [2.14, 14.9, 12.05], [4.26, 14.9, 13.67], [0.02, 12.77, 13.9], [2.15, 17.02, 13.93], [2.14, 14.9, 15.83], [0.01, 14.9, 15.74], [0.03, 0.01, 16.04], [2.13, 12.77, 17.67], [2.17, 14.89, 17.89], [4.3, 14.91, 17.79], [1.67, 3.39, 30.69], [3.09, 3.39, 30.69], [1.72, 3.4, 27.18], [2.43, 4.62, 27.18], [1.79, 3.4, 23.83], [3.2, 3.4, 23.83], [1.81, 3.39, 20.55], [2.52, 4.6, 20.51], [1.67, 5.82, 30.69], [3.09, 5.82, 30.69], [1.72, 5.83, 27.18], [2.43, 7.05, 27.18], [1.79, 5.83, 23.83], [3.2, 5.83, 23.83], [1.81, 5.83, 20.55], [2.51, 7.03, 20.55], [3.8, 4.61, 30.69], [0.96, 4.61, 30.69], [3.85, 4.61, 27.18], [0.3, 5.83, 27.18], [3.92, 4.61, 23.83], [1.08, 4.61, 23.83], [3.94, 4.6, 20.52], [0.39, 5.82, 20.49], [1.67, 8.25, 30.69], [3.09, 8.25, 30.69], [1.72, 8.26, 27.18], [2.43, 9.48, 27.18], [1.79, 8.26, 23.83], [3.2, 8.26, 23.83], [1.8, 8.25, 20.5], [2.51, 9.47, 20.54], [3.8, 7.04, 30.69], [0.96, 7.04, 30.69], [3.85, 7.05, 27.18], [0.3, 8.26, 27.18], [3.92, 7.04, 23.83], [1.08, 7.04, 23.83], [3.93, 7.04, 20.49], [0.39, 8.25, 20.52], [1.67, 10.68, 30.69], [3.09, 10.69, 30.69], [1.72, 10.69, 27.18], [2.43, 11.91, 27.18], [1.79, 10.69, 23.83], [3.2, 10.69, 23.83], [1.81, 10.68, 20.57], [2.51, 11.9, 20.53], [3.8, 9.47, 30.69], [0.96, 9.47, 30.69], [3.85, 9.48, 27.18], [0.3, 10.69, 27.18], [3.92, 9.48, 23.83], [1.08, 9.47, 23.83], [3.93, 9.46, 20.52], [0.39, 10.68, 20.51], [1.67, 13.12, 30.69], [3.09, 13.12, 30.69], [1.72, 13.13, 27.18], [2.43, 14.34, 27.18], [1.79, 13.12, 23.82], [3.21, 13.12, 23.82], [1.8, 13.11, 20.48], [2.51, 14.34, 20.53], [3.8, 11.9, 30.69], [0.96, 11.9, 30.69], [3.85, 11.91, 27.18], [0.3, 13.13, 27.18], [3.92, 11.91, 23.82], [1.08, 11.91, 23.82], [3.93, 11.9, 20.5], [0.39, 13.11, 20.49], [1.67, 15.55, 30.69], [3.09, 15.55, 30.69], [1.72, 15.56, 27.18], [2.43, 16.77, 27.18], [1.79, 15.55, 23.81], [3.2, 15.56, 23.81], [1.81, 15.54, 20.52], [2.52, 16.76, 20.47], [3.8, 14.33, 30.69], [0.96, 14.33, 30.69], [3.85, 14.34, 27.18], [0.3, 15.56, 27.18], [3.92, 14.34, 23.81], [1.08, 14.34, 23.81], [3.93, 14.33, 20.45], [0.39, 15.55, 20.45], [1.67, 0.96, 30.69], [3.09, 0.96, 30.69], [1.72, 0.97, 27.18], [2.43, 2.18, 27.18], [1.79, 0.96, 23.82], [3.2, 0.97, 23.82], [1.81, 0.96, 20.53], [2.51, 2.17, 20.58], [3.8, 16.76, 30.69], [0.96, 16.76, 30.69], [3.85, 16.77, 27.18], [0.3, 0.97, 27.18], [3.92, 16.77, 23.82], [1.08, 16.77, 23.82], [3.94, 16.76, 20.48], [0.39, 0.96, 20.5], [3.8, 2.17, 30.69], [0.96, 2.17, 30.69], [3.85, 2.18, 27.18], [0.3, 3.4, 27.18], [3.92, 2.18, 23.83], [1.08, 2.18, 23.83], [3.93, 2.18, 20.51], [0.39, 3.39, 20.53]], "largest_force_eV_per_A": 0.147}, "notes_on_the_results": {"warnings": ["C has few states at its Fermi level, which its faces, strain or doping can therefore move, and it's calculated without spin–orbit coupling. On this k-mesh its slab shows a gap of 0.33 eV, within which that level is unsure, and the standard errors allow half of it."]}, "run_times": ["structure search with the learned potential PET-MAD and D3 (184 atoms): 764 s on 16 vCPUs (Intel Xeon).", "r²SCAN+rVV10 relaxation of a slab in our DFT code, 3 runs (72 to 184 atoms): 71 to 1,304 s each on 16 vCPUs (AMD EPYC, Intel Xeon).", "r²SCAN+rVV10 single point of a slab in our DFT code (184 atoms): 405 s on 60 vCPUs (AMD EPYC).", "r²SCAN+rVV10 single point of a slab in our DFT code, 2 runs (72 to 112 atoms): 225 to 546 s each on 16 vCPUs (Intel Xeon)."]}